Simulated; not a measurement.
{"material": "amorphous Ti₀.₇Sn₀.₃O₂ on 4H-SiC", "family": "amorphous insulators on GaN and silicon carbide", "design": {"channel": "4H-SiC", "host": "Ti", "guest": "Sn", "share": 0.3, "nitrogen": 0}, "what": "band alignment of amorphous Ti₀.₇Sn₀.₃O₂ on 4H-SiC(0001)", "method": "The line-up is the mean of 10 stacks in r²SCAN, and the insulator's edges are the median of 6 vibrating cells in dielectric-dependent PBE0. All were quenched with the learned potential PET-MAD. The channel's edges are HSE06's, with spin–orbit coupling. The code is our DFT code, but for the channel's lattice and spin–orbit shift and the permittivity, which are VASP's. The interfaces are abrupt, with no interlayer. A stack has a gap if r²SCAN gives it over 0.3 eV at its one k-point. The others are averaged in, and the barriers are unsound if they are the majority. VASP is version 6.6.1, in our patched build r9 for the channel, and our patched build r10 for the permittivity. Stacks and cells of the glass are tested by their structures, with limits of our own, and those that fail are left out of the means. A stack fails if no chain of bonds leads through its insulator, if it holds a molecule of N₂, or if it partly crystallised. A cell of the glass fails for either of the last two reasons, and also counts as partly crystallised if neighbouring cations' bond-order vectors q₆ overlap by over 0.5 on average. One with a bond between two anions is also run in r²SCAN on 2×2×2 k-points, and fails unless it has a gap of at least 0.5 eV there. Any that fail several tests are counted under only one. The method's own check against measurements was made without these tests. PET-MAD gives forces in two ways, as the gradient of its energy and by a quicker direct prediction, which needn't agree with it. The glass alone was quenched with the gradient. The stacks, and the glasses in the method's own check against measurements, were quenched with the direct forces. On average, the middles of the stacks' films are 84% as dense as the glass. In 3 of the 10 stacks that count, a cation is bonded to only a few of the film's anions, all on one side, and so may be reduced. The optical permittivity is from r²SCAN in VASP.", "check_against_measurements": {"summary": "Barriers for holes were compared with 18 photoemission values from three groups, mostly of simple oxides on GaN. A change of insulator within one group's values was 0.63 eV off, against 1.03 eV for predicting no change, but among the metal oxides alone it was hardly better than predicting no change. Barriers for electrons failed the same check (1.6 eV off, no better than no change), and oxynitrides, the interface's own dipole and the other properties are unchecked.", "properties": {"barrier for holes": {"bar": "missed, with an error in a change of 0.63 eV, where 0.5 was allowed and predicting no change gives 1.03", "least_change_taken_as_resolved": "0.65 eV"}}, "failed": {"barrier for electrons": "an error in a change of 1.63 eV, against a bar of 0.50 and 1.60 for predicting no change"}}, "known_limit": "Against 12 measured cases on GaN and SiC, ten of this method's conduction edges were within about 0.8 eV, as often high as low. MgO's was about 3 eV too low, and that of an oxide of Al and Ti 1.5 eV too high. So a change in the barrier for electrons between insulators was no better than predicting none.", "caveats": ["By our own rule, a cell is partly crystallised if its cations' strongest Bragg peak is over half a perfect crystal's. Glassy ones have 0.15 to 0.4 of it, and some lie between.", "The hybrid's gaps of these glasses can miss those of real films by about 2 eV either way. Silica's is 9.9 eV against a measured 8.9 (Afanas'ev and Stesmans, 2000), and MgO's barriers on GaN are 2.3 eV for holes and 0.1 for electrons, against a measured 1.2 and 2.8 (Supardan and colleagues, 2019)."], "percent_of_stacks_with_a_gap": 60.0, "channel_gap_ev": 3.137, "values": {"electron_barrier_ev": null, "hole_barrier_ev": null, "insulator_gap_ev": 4.738, "density_g_cm3": 4.02, "optical_permittivity": 4.193}, "standard_errors_of_sampling": {"electron_barrier_ev": null, "hole_barrier_ev": null, "insulator_gap_ev": 0.117, "density_g_cm3": 0.075, "optical_permittivity": 0.087}, "tests_of_the_structures": {"stacks": {"calculated": 10, "passed": 10}, "cells_of_the_glass": {"calculated": 6, "passed": 6}}, "definitions": "The barrier for holes is the channel's valence edge less the insulator's, and that for electrons is the insulator's conduction edge less the channel's. By our own rule, the glass's valence edge passes over one filled level for every 20 anions, which in oxides usually puts it 0.2 to 0.7 eV under the highest, and with nitrogen can put it further. Its conduction edge passes over up to as many empty levels that are spread over fewer than ten atoms.", "notes_on_the_results": {"why_null": "Values of electron_barrier_ev and hole_barrier_ev that aren't known to be sound are left out."}, "run_times": ["r²SCAN and HSE06 on the channel's crystal in our DFT code (8 atoms): 8 s on 16 vCPUs (Intel Xeon).", "melt and quench of the insulator on the channel with PET-MAD, 10 runs (279 atoms): 674 to 2,128 s each on 16 vCPUs (AMD EPYC, Intel Xeon).", "r²SCAN relaxation of the stack in our DFT code, 10 runs (375 atoms): 202 to 1,259 s each on 16 vCPUs (AMD EPYC, Intel Xeon).", "melt, quench and vibrations of the glass with PET-MAD, on its energy's gradient, 6 runs (108 atoms): 3,060 to 3,246 s each on 4 vCPUs (AMD EPYC).", "r²SCAN relaxation of the glass in our DFT code, 6 runs (108 atoms): 138 to 627 s each on 16 vCPUs (AMD EPYC, Intel Xeon).", "levels of the glass in our DFT code, once with HSE06 and twice with dielectric-dependent PBE0, 6 runs (108 atoms): 368 to 772 s each on 16 vCPUs (AMD EPYC, Intel Xeon)."]}